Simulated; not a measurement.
{"formula": "YAsO3", "space_group": "P2_1/m", "property": "band gap under pressure", "method": {"name": "r²SCAN, from cells of slightly less and more volume with the shape and atoms relaxed, at 0 K", "program": "dft", "known_error": "In our tests of r²SCAN on nine mostly stiff crystals without moments, the gap's dE/d ln V was on average 1.0 eV from the measured one and its dE/dP 7 meV per GPa, though a soft crystal's error per GPa can be many times that."}, "notes": ["The remaining notes are on the crystal's structure and ground state.", "The gap in r²SCAN is typically 20 to 30% too narrow, by our tests."], "caution": "Some of these results are doubtful; see the notes after them.", "structure": {"cell": {"a": 4.275, "b": 5.182, "c": 5.86, "beta": 104.65}, "sites": [["Y", "2e", 0.1555, 0.25, 0.3032], ["As", "2e", 0.4148, 0.25, 0.861], ["O", "2e", 0.8343, 0.25, 0.8896], ["O", "4f", 0.2989, 0.5003, 0.652]], "relaxed_in": "r²SCAN", "starting_structure": "a guess, made by putting other elements into another crystal's structure, and relaxing or resizing it with learned potentials"}, "values": {"gap_slope_with_pressure_meV_per_GPa": -1.2, "gap_slope_with_log_volume_eV": 0.14, "least_direct_gap_slope_with_log_volume_eV": 1.05, "hydrostatic_bulk_modulus_GPa": 111}, "ground_state": {"method": "r²SCAN", "program": "dft", "energy_above_hull_meV_per_atom": 88, "band_gap_eV": 3.05, "magnetic_order": "none"}, "notes_on_the_results": {"notes": ["With 2% less and more volume (steps of 0.02 in ln V), and the shape and atoms relaxed, the pressure changes by +2.37 and −2.07 GPa, which is a bulk modulus of 111 GPa. Each 1% of volume changes a by 0.35%, b by 0.40% and c by 0.28%, and the angles too.", "The r²SCAN gap changes by −4 meV when squeezed and by +1 meV when stretched, so dE/d ln V is 0.14 eV and dE/dP is −1.2 meV per GPa. The two sides differ, so that slope is rough.", "The least direct gap changes by −20 meV when squeezed and by +22 meV when stretched, so its dE/d ln V is 1.05 eV and its dE/dP is −9.4 meV per GPa.", "In this method a strain lowers the structure's energy, so it is mechanically unstable, and these results are for it with its symmetry kept.", "A slope of under 1 eV in the volume is within the method's error, so even its sign is unsure.", "The remaining notes are on the crystal's structure and ground state.", "Another structure of this formula, one from Alexandria in space group R3m, lies 10 meV per atom below the crystal."]}, "run_times": {"this_property": ["r²SCAN relaxation in a fixed cell, 9 runs (10 atoms, 300 k-points): from 8 s (1 step) to 28 s (3 steps) on 16 vCPUs (Intel Xeon), summing to 2.3 min.", "r²SCAN single point with band energies, 3 runs (10 atoms, 72 k-points): from 10 s (bands at 90 k-points) to 10 s (bands at 78 k-points) on 4 vCPUs (Intel Xeon), summing to 30 s.", "Together these used 39 vCPU-minutes."]}}